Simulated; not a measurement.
{"formula": "Mn3Sn(PO4)4", "space_group": "Pm", "property": "magnetic ground state among collinear orders", "method": {"name": "r²SCAN+U (U = 1.7 eV on Mn)", "program": "dft", "known_error": "On oxides and halides with a U in our tests, it told rightly whether a magnet has a net moment or is an antiferromagnet in 158 of 184, missed measured ordered moments by 0.3 μB on average, and gave an order to 10 of 11 that really have none. Its competing phases and elements may have used any of our builds. Put on one zero, their energies agreed within 0.13 meV per atom in nine of ten, but about one magnetic run in fifty ended in another state."}, "notes": ["The moments are spins alone, and a site's is that within a sphere whose radius is about 0.4 of its atom's shortest bond.", "A label such as Mn1 counts that element's sites, in the structure's order.", "The values with spin–orbit coupling rest on a further run, with no atom moved and the spins started along c. All the others leave it out.", "In our tests on oxides, the gap in r²SCAN with a U missed measured ones by 0.5 eV on average, and was about as often too wide as too narrow."], "caution": "Some of these results are doubtful; see the notes after them.", "structure": {"cell": {"a": 4.889, "b": 5.968, "c": 9.845, "beta": 90.61}, "sites": [["Mn", "1a", 0, 0, 0], ["Mn", "1a", 0.3525, 0, 0.495], ["Mn", "1b", 0.5084, 0.5, 0.9325], ["Sn", "1b", 0.8579, 0.5, 0.4332], ["P", "1a", 0.5204, 0, 0.8175], ["P", "1a", 0.821, 0, 0.2998], ["P", "1b", 0.0291, 0.5, 0.1145], ["P", "1b", 0.2946, 0.5, 0.624], ["O", "1a", 0.1235, 0, 0.3243], ["O", "1a", 0.2104, 0, 0.8425], ["O", "1a", 0.5709, 0, 0.667], ["O", "1a", 0.754, 0, 0.1483], ["O", "1b", 0.0932, 0.5, 0.2687], ["O", "1b", 0.2672, 0.5, 0.7767], ["O", "1b", 0.598, 0.5, 0.5888], ["O", "1b", 0.718, 0.5, 0.0956], ["O", "2c", 0.1679, 0.2973, 0.0471], ["O", "2c", 0.1382, 0.3027, 0.5527], ["O", "2c", 0.6639, 0.2023, 0.8884], ["O", "2c", 0.6756, 0.204, 0.3714]], "relaxed_in": "r²SCAN+U (U = 1.7 eV on Mn)", "starting_structure": "a calculated one from the Materials Project"}, "values": {"magnetic_order": "antiferromagnetic", "kind_of_order_is_decided_in_this_method": true, "net_moment_μB_per_formula_unit": 0.0, "site_moments_μB": {"Mn1": [3.35, -3.35], "Mn2": [4.04, -4.04], "Mn3": [3.41, -3.41]}, "with_spin_orbit": {"sizes_of_spin_moments_μB": {"Mn": {"from": 3.35, "to": 4.04}}}, "without_it_on_the_same_k_points": {"sizes_of_spin_moments_μB": {"Mn": {"from": 3.35, "to": 4.04}}}, "list_of_orders": [{"order": "the ground state's order (spins opposed in all of the Mn1–Mn3 pairs at 3.88 Å, none at 3.94 Å and none of the Mn1–Mn2 pairs at 5.15 Å)", "energy_meV_per_magnetic_atom": -3.4}, {"order": "spins opposed in all of the Mn1–Mn3 pairs at 3.88 Å, none at 3.94 Å and all of the Mn1–Mn2 pairs at 5.15 Å", "energy_meV_per_magnetic_atom": -2.3}, {"order": "spins opposed in all of the Mn1–Mn3 pairs at 3.88 Å, all at 3.94 Å and none of the Mn1–Mn2 pairs at 5.15 Å", "energy_meV_per_magnetic_atom": -1.5}, {"order": "parallel spins", "energy_meV_per_magnetic_atom": 0}]}, "ground_state": {"method": "r²SCAN+U", "program": "dft", "energy_above_hull_meV_per_atom": 30}, "notes_on_the_results": {"notes": ["By their coarse meshes of k-points, the list's energies can be several meV off.", "Spins are opposed in all of the Mn1–Mn3 pairs at 3.88 Å and in none at 3.94 Å. The spins form alternating (1 0 −2) layers, 1.0 to 1.3 Å apart.", "This is the lowest state found from 25 collinear starts. The list's distances and energies, per Mn, are from rougher runs with fewer k-points, on the structure relaxed from parallel spins. With the full k-points, and relaxed only where that promised a gain, this state lies 3.4 meV per Mn below parallel spins. Relaxing this order promised next to no gain, so its structure is the one to which the parallel start relaxed. The list leaves out further states, from −1.2 up.", "The electrons with a U may settle in several states, and this is the lowest that a search found in this cell."]}}